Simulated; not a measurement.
{"formula": "Na3LiMo2O6", "space_group": "P-1", "property": "magnetic ground state among collinear orders", "method": {"name": "r²SCAN+U (U = 2.7 eV on Mo)", "program": "dft", "known_error": "On oxides and halides with a U in our tests, it told rightly whether a magnet has a net moment or is an antiferromagnet in 158 of 184, missed measured ordered moments by 0.3 μB on average, and gave an order to 10 of 11 that really have none. Its competing phases and elements may have used any of our builds. Put on one zero, their energies agreed within 0.13 meV per atom in nine of ten, but about one magnetic run in fifty ended in another state."}, "notes": ["The moments are spins alone, and a site's is that within a sphere whose radius is about 0.4 of its atom's shortest bond. That holds only a third to three quarters of a 4d or 5d ion's spin.", "The gap in r²SCAN+U may be too narrow, but a U on Mo or W can also open a gap in a crystal that is really a metal.", "With a U, an order of the d orbitals can distort a crystal far more than it really does."], "caution": "Some of these results are doubtful; see the notes after them.", "values": {"magnetic_order": "antiferromagnetic", "kind_of_order_is_decided_in_this_method": true, "net_moment_μB_per_formula_unit": 0.0, "site_moments_μB": {"Mo": [1.07, -1.07]}, "list_of_orders": [{"order": "spins opposed in 1/3 of the Mo–Mo pairs at 3.12 Å, 1/3 at 5.61 Å and none at 5.63 Å", "energy_meV_per_magnetic_atom": -14.6}, {"order": "spins opposed in 1/3 of the Mo–Mo pairs at 3.12 Å, 2/3 at 5.61 Å and all at 5.63 Å", "energy_meV_per_magnetic_atom": -14.3}, {"order": "spins opposed in 2/3 of the Mo–Mo pairs at 3.12 Å, 1/3 at 5.61 Å and none at 5.63 Å", "energy_meV_per_magnetic_atom": -10.4}, {"order": "spins opposed in 2/3 of the Mo–Mo pairs at 3.12 Å, 2/3 at 5.61 Å and all at 5.63 Å", "energy_meV_per_magnetic_atom": -9.9}, {"order": "the ground state's order (spins opposed in all of the Mo–Mo pairs at 3.12 Å, 1/3 at 5.61 Å and all at 5.63 Å)", "energy_meV_per_magnetic_atom": -5.6}, {"order": "parallel spins", "energy_meV_per_magnetic_atom": 0}]}, "structure": {"cell": {"a": 5.318, "b": 5.32, "c": 5.635, "alpha": 81.05, "beta": 71.76, "gamma": 61.3}, "sites": [["Na", "1a", 0, 0, 0], ["Na", "2i", 0.3378, 0.3186, 0.0065], ["Li", "1f", 0.5, 0, 0.5], ["Mo", "2i", 0.1733, 0.6712, 0.5003], ["O", "2i", 0.0817, 0.3514, 0.6995], ["O", "2i", 0.2256, 0.9889, 0.2881], ["O", "2i", 0.417, 0.6533, 0.7138]], "relaxed_in": "r²SCAN+U (U = 2.7 eV on Mo)", "starting_structure": "a calculated one from the Alexandria database"}, "ground_state": {"method": "r²SCAN+U", "program": "dft", "energy_above_hull_meV_per_atom": 6}, "notes_on_the_results": {"notes": ["By their coarse meshes of k-points, the list's energies can be several meV off.", "The crystal's relaxation began in space group C2/m with 12 atoms in the primitive cell, and didn't keep that symmetry.", "Spins are opposed in all of the Mo–Mo pairs at 3.05 Å and in all at 3.07 Å. The spins form alternating (010) layers, 1.6 to 3.1 Å apart.", "This is the lowest state found from 17 collinear starts. The list's distances and energies, per Mo, are from rougher runs with fewer k-points, on the structure relaxed from parallel spins. With the two compared states relaxed and with the full k-points, this state lies 25 meV per Mo below parallel spins. The order that is lowest in the list ends 9.6 meV per Mo above this one. The list leaves out further states, from −9.6 up.", "This order ends lower than in the list, after a relaxation that strains the crystal by up to 1.4%.", "The electrons with a U may settle in several states, and this is the lowest that a search found in this cell. The orbitals with a U have less symmetry than the starting structure, and the atoms were free to follow.", "A U works against bonds between atoms of Mo or W, and favours moments in their place. In our tests the U stretched the Mo–Mo pairs of four halides 0.6 to 0.7 Å beyond their measured lengths, which r²SCAN alone missed by 0.2 to 0.3. It stretched two other crystals' by 0.2, and left several as they were. In this crystal, atoms of Mo or W have moments, and their polyhedra share edges or faces. Not all such neighbours really bond. But if these do, their moments, their couplings and the gap may be false, and a form with shorter bonds may be more stable. An oxide may also seem much more stable than it is: of 36 with such moments, the U lowered the energy above the hull in 28, and by over 100 meV per atom in 11."]}}